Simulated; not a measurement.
{"formula": "Ba(BF4)2", "space_group": "R-3m", "property": "Bader charges", "method": {"name": "r²SCAN, with Bader's analysis of the density", "program": "our DFT code", "known_error": "In our tests on over 100 crystals, our DFT code's and VASP's mean charges of an element differed by 0.01 e in the median, and by about 0.3 e at most, in perchlorates, where our DFT code's match a calculation with all the electrons."}, "notes": ["A Bader charge is not an oxidation state: in a salt it's usually smaller, and in an alloy it also counts how the atoms share the space.", "Our own script averages the atoms' charges, and gives any maximum of the density on a bond between two like atoms of a non-metal or metalloid to those atoms.", "The remaining notes are on the crystal's structure and ground state.", "The gap of a halide in r²SCAN is typically 25 to 35% too narrow, by our tests."], "caution": "The crystal's structure or ground state is in some doubt; see the notes after the results.", "structure": {"cell": {"a": 5.208, "c": 17.874}, "sites": [["Ba", "3a", 0, 0, 0], ["B", "6c", 0, 0, 0.2298], ["F", "6c", 0, 0, 0.1525], ["F", "18h", 0.1456, 0.8544, 0.2581]], "relaxed_in": "r²SCAN", "starting_structure": "a calculated one from the Alexandria database"}, "values": {"mean_charges_e": {"Ba": 1.81, "B": 2.52, "F": -0.86}, "mean_basin_volumes_Å3": {"Ba": 23.2, "B": 1.0, "F": 14.1}}, "ground_state": {"method": "r²SCAN", "program": "our DFT code", "energy_above_hull_meV_per_atom": 14, "magnetic_order": "none"}, "notes_on_the_results": {"notes": ["The remaining notes are on the crystal's structure and ground state.", "The crystal's relaxation began in space group C2/m with 11 atoms in the primitive cell, and ended within 0.03 Å of the higher symmetry of space group R-3m.", "The crystal lies 14 meV per atom above another structure of this formula, a measured one (COD 2016138) in space group C2/m."]}, "run_times": {"this_property": ["Our DFT code, r²SCAN single point with Bader charges (11 atoms, 288 k-points): 19 s on 4 vCPUs (AMD EPYC)."]}}